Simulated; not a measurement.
{"formula": "CaSi2O5", "space_group": "C2/c", "property": "relaxed structure and ground state", "method": {"name": "PBE+D3", "program": "dft", "in_general": "The crystal is relaxed with density functional theory in a plane-wave PAW code, using PBE+D3, with spin. That is PBE, a GGA functional, with the D3(BJ) correction for dispersion forces. DFT starts from a learned potential's guess (PET-MAD or PET-OMat) where that lies near the starting structure, and from the starting structure too where the guess goes far. A few collinear magnetic orders are tried wherever a moment survives, and the relaxation keeps the starting symmetry unless such an order lowers it. All this is at 0 K, for perfectly ordered crystals, without zero-point energy, spin–orbit coupling or a Hubbard U."}, "values": {"volume_Å3_per_atom": 10.13, "density_g_per_cm3": 3.61, "formation_energy_eV_per_atom": -2.947, "band_gap_eV": 5.01, "least_direct_gap_eV": 5.2, "magnetic_order": "none"}, "structure": {"cell": {"a": 6.366, "b": 8.421, "c": 6.58, "beta": 113.26}, "sites": [["Ca", "4e", 0, 0.3292, 0.25], ["Si", "4a", 0, 0, 0], ["Si", "4e", 0, 0.6857, 0.25], ["O", "4e", 0, 0.0605, 0.25], ["O", "8f", 0.0973, 0.2006, 0.6036], ["O", "8f", 0.1969, 0.4337, 0.9149]], "relaxed_in": "PBE+D3", "starting_structure": "a guess that was made from an entry of the Crystallography Open Database, and that a learned potential may have relaxed", "before_relaxation": {"space_group": "C2/c", "cell": {"a": 6.407, "b": 8.484, "c": 6.623, "beta": 113.15}, "sites": [["Ca", "4e", 0, 0.3291, 0.25], ["Si", "4a", 0, 0, 0], ["Si", "4e", 0, 0.686, 0.25], ["O", "4e", 0, 0.0596, 0.25], ["O", "8f", 0.0958, 0.2003, 0.6029], ["O", "8f", 0.1967, 0.4331, 0.9132]]}}, "notes_on_the_results": {"notes": ["Relaxed CaSi₂O₅: space group C2/c, 16 atoms in the primitive cell, 10.13 Å³ per atom, 3.61 g/cm³", "Neighbours: Ca has 9 O (7 at 2.26 to 2.41 and 2 at 3.06 Å) and 1 Si at 3.00 Å [2 more O at 3.38 Å]. Si1 has 6 O (2 at 1.72, 2 at 1.84 and 2 at 1.87 Å) [SiO₆ octahedron]. Si2 has 4 O at 1.64 Å [SiO₄ tetrahedron, angles 104 to 112°]. O1 has 2 Si at 1.72 Å (146° apart) and 1 Ca at 2.26 Å. O2 has 2 Si at 1.64 and 1.84 Å (127° apart) and 2 Ca at 2.37 and 2.41 Å. O3 has 2 Si at 1.64 and 1.87 Å (144° apart) and 2 Ca at 2.38 and 3.06 Å. The shortest Si–Si distance is 3.12 Å and Ca–Ca 3.80 Å.", "Formation energy: −2.947 eV per atom, from fcc Ca (space group Fm-3m), Si (space group Fd-3m) and O₂ molecules.", "Magnetism: no moments survive from a start with parallel spins.", "Band gap (PBE+D3): 5.01 eV, indirect, from a point near k = (0.43, 0, −0.19) to Γ. The least direct gap is 5.20 eV, at Γ. Here k is in the reciprocal axes of the conventional cell."]}, "run_times": {"this_calculation": ["The learned potential PET-MAD, first guess at the structure, which DFT may not use (16 atoms): 13 s on 4 vCPUs (AMD EPYC).", "PBE+D3 single point, 2 runs (16 atoms): 15 s (294 k-points) and 16 s (63 k-points, spin-polarised) on 4 vCPUs (AMD EPYC).", "PBE+D3 relaxation (16 atoms, 63 k-points, 5 steps): 12 s on 4 vCPUs (AMD EPYC).", "PBE+D3 single point with band energies, 2 runs (16 atoms, 63 k-points): 8 s (bands at 15 k-points) and 16 s (bands at 115 k-points) on 4 vCPUs (AMD EPYC).", "s-dftd3, D3 dispersion energies at several volumes (16 atoms): 1 s on 4 vCPUs (AMD EPYC).", "Together these used 5.4 vCPU-minutes."]}}